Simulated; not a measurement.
{"formula": "Ga2S3", "space_group": "R-3m", "property": "band gap", "method": {"name": "HSE06, without phonons or spin–orbit coupling, but for the values that name the coupling", "program": "dft", "known_error": "In our tests on 150 semiconductors to which it gave 1 to 4 eV, HSE06 missed the measured gap by 0.3 eV on average, and was up to about 1 eV too narrow in ionic ones."}, "notes": ["HSE06's band edges were sought on its k-mesh, at points where the ground state's bands lie at or near their edges, and where its own levels pointed to a narrower gap. So a place that symmetry doesn't fix is usually taken from those bands, and is only rough.", "Coordinates of k are in the reciprocal axes of the conventional cell."], "caution": "The crystal's structure or ground state is in some doubt; see the notes after the results.", "values": {"band_gap_eV": 1.01, "gap_type": "indirect", "valence_top_at": "near k = (0.09, 0.09, 0)", "conduction_bottom_at": "zone-boundary point k = (0.5, 0, 0.5)", "least_direct_gap_eV": 1.44, "least_direct_gap_at": "zone-boundary point k = (0.5, 0, 0.5)", "band_gap_with_spin_orbit_eV": 1.01}, "measured": ["Measured on Ga2S3 (Cc): band gap 3.2 eV.", "Measured on Ga2S3 (monoclinic, Cc): band gap 3.05 eV (single crystal, 300 K, thermoreflectance).", "Measured on Ga2S3 (Cc): band gap 2.8 eV."], "structure": {"cell": {"a": 3.527, "c": 26.259}, "sites": [["Ga", "6c", 0, 0, 0.3979], ["S", "3a", 0, 0, 0], ["S", "6c", 0, 0, 0.2256]], "relaxed_in": "r²SCAN+rVV10", "starting_structure": "a calculated one from the Materials Cloud three-dimensional crystals database, as copied in the data set Massive Atomic Diversity"}, "ground_state": {"method": "r²SCAN+rVV10", "program": "dft", "energy_above_hull_meV_per_atom": 145, "band_gap_eV": 0.51, "magnetic_order": "none"}, "notes_on_the_results": {"notes": ["Spin–orbit coupling doesn't change the gap in r²SCAN on this structure, and so is taken not to change HSE06's.", "The remaining notes are on the crystal's structure and ground state.", "The crystal lies 145 meV per atom above another structure of this formula, a measured one (COD 8101056) in space group Cc."]}, "run_times": {"this_property": ["HSE06 single point with band energies (5 atoms, 169 k-points, bands at 2 k-points): 30 s on 16 vCPUs (Intel Xeon).", "r²SCAN single point, 2 runs (5 atoms): 1 s (100 k-points) and 3 s (512 k-points) on 4 vCPUs (AMD EPYC).", "r²SCAN single point with band energies, 2 runs (5 atoms, 338 k-points): 5 s (bands at 51 k-points) and 7 s (bands at 144 k-points) on 4 vCPUs (AMD EPYC).", "r²SCAN+SOC single point with band energies (5 atoms, 169 k-points, with a search for the band edges): 14 s on 16 vCPUs (AMD EPYC).", "Together these used 13 vCPU-minutes.", "Of these, the runs added for a study of the band edges with spin–orbit coupling used 4.8 vCPU-minutes."]}}